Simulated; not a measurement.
{"formula": "MgPtTeO6", "space_group": "P-31c", "property": "phonon spectrum", "method": {"name": "harmonic phonons by finite displacements in r²SCAN", "program": "The DFT code for the forces and phonopy 4.13 for the interpolation, with our own scripts for the force constants and sums", "known_error": "In our tests of r²SCAN on insulators without moments, the highest optical frequency at Γ, without any longitudinal shift, was typically 1.3% from the measured one (91 crystals) and the entropy at 298 K 1.2% (62), with nine in ten within about 6 and 4%, but one soft polar mode was 30% too low."}, "notes": ["The force constants are from frozen waves at 4 distinct wavevectors, on a superlattice that is at least 10 Å across.", "The LO–TO splitting is from Born charges and ε∞ found by perturbation theory with r²SCAN.", "The optical frequencies at Γ are without the shift of the longitudinal modes.", "The sums over the modes are given whether or not the crystal survives to each temperature, and leave out anharmonicity and thermal expansion.", "An instability between the calculated wavevectors could be missed, as could a weak one to a uniform strain.", "The Debye temperature is that of a Debye spectrum with the same mean frequency, and can lie far from the usual one, which rests on the sound waves.", "The dispersion's lines are in the reciprocal axes of the conventional cell, and run from Γ up to the wave that doubles the primitive cell. A point with * is interpolated, which is least sure for the lowest branches, and can make a real mode imaginary. At ζ = 0 the longitudinal modes have their shift for that direction.", "The values leave out spin–orbit coupling.", "The remaining notes are on the crystal's structure and ground state.", "In our tests on compounds of Rh, Ir, Pd, Pt or Au with oxygen or a halogen, the gap in r²SCAN was typically 30 to 50% narrower than HSE06's, which may itself be too wide."], "values": {"has_imaginary_modes": false, "highest_frequency_cm-1": 706, "optical_frequencies_at_gamma_cm-1": [75, 75, 110, 172, 173, 226, 226, 241, 250, 250, 261, 261, 280, 284, 284, 307, 309, 309, 311, 315, 315, 352, 352, 384, 384, 384, 408, 534, 534, 541, 541, 551, 571, 587, 587, 593, 601, 601, 605, 611, 611, 613, 613, 614, 659, 659, 673, 673, 675, 676, 698], "highest_longitudinal_frequency_at_gamma_cm-1": 706, "frequencies_at_zone_boundary_cm-1": {"A": [51, 51, 51, 51, 77, 77, 177, 177, 245, 245, 245, 245, 266, 266, 266, 266, 284, 284, 308, 308, 308, 308, 319, 319, 372, 372, 372, 372, 398, 398, 536, 536, 536, 536, 560, 560, 597, 597, 597, 597, 600, 600, 609, 609, 609, 609, 667, 667, 667, 667, 676, 676, 696, 696], "M": [97, 99, 100, 105, 123, 141, 179, 185, 192, 200, 216, 234, 241, 246, 249, 267, 267, 274, 274, 294, 297, 298, 321, 331, 342, 360, 372, 372, 403, 424, 533, 543, 549, 553, 553, 559, 590, 597, 604, 607, 614, 623, 624, 628, 628, 636, 637, 641, 657, 663, 668, 678, 687, 696], "L": [99, 99, 103, 103, 130, 130, 182, 182, 202, 202, 215, 215, 246, 246, 251, 251, 269, 269, 290, 290, 303, 303, 321, 321, 359, 359, 368, 368, 414, 414, 539, 539, 543, 543, 564, 564, 601, 601, 602, 602, 608, 608, 617, 617, 640, 640, 649, 649, 661, 661, 667, 667, 692, 692]}, "dispersion_cm-1": {"(ζ, 0, 0)": {"ζ = 0": [0, 0, 0, 75, 75, 110, 172, 173, 226, 226, 241, 250, 253, 261, 275, 280, 284, 284, 307, 309, 311, 311, 315, 315, 352, 365, 384, 384, 384, 408, 534, 541, 541, 551, 571, 587, 587, 593, 600, 601, 605, 606, 611, 613, 613, 614, 649, 659, 659, 673, 675, 676, 698, 706], "ζ = 1/4*": [52, 68, 91, 99, 121, 122, 154, 163, 224, 228, 235, 240, 241, 250, 250, 271, 273, 285, 288, 291, 297, 316, 325, 326, 350, 356, 371, 379, 404, 415, 536, 539, 549, 553, 557, 573, 593, 596, 599, 602, 605, 611, 612, 617, 626, 628, 645, 661, 663, 667, 669, 671, 691, 704], "ζ = 1/2": [97, 99, 100, 105, 123, 141, 179, 185, 192, 200, 216, 234, 241, 246, 249, 267, 267, 274, 274, 294, 297, 298, 321, 331, 342, 360, 372, 372, 403, 424, 533, 543, 549, 553, 553, 559, 590, 597, 604, 607, 614, 623, 624, 628, 628, 636, 637, 641, 657, 663, 668, 678, 687, 696]}, "(ζ, ζ, 0)": {"ζ = 0": [0, 0, 0, 75, 75, 110, 172, 173, 226, 226, 241, 250, 253, 261, 275, 280, 284, 284, 307, 309, 311, 311, 315, 315, 352, 365, 384, 384, 384, 408, 534, 541, 541, 551, 571, 587, 587, 593, 600, 601, 605, 606, 611, 613, 613, 614, 649, 659, 659, 673, 675, 676, 698, 706], "ζ = 1/3*": [111, 111, 126, 127, 129, 129, 167, 167, 194, 194, 217, 234, 240, 240, 247, 250, 260, 260, 294, 295, 307, 307, 326, 326, 360, 360, 365, 365, 403, 419, 535, 543, 549, 549, 556, 556, 591, 592, 592, 598, 621, 621, 627, 628, 628, 639, 639, 645, 661, 661, 672, 672, 692, 693], "ζ = 1/2": [97, 99, 100, 105, 123, 141, 179, 185, 192, 200, 216, 234, 241, 246, 249, 267, 267, 274, 274, 294, 297, 298, 321, 331, 342, 360, 372, 372, 403, 424, 533, 543, 549, 553, 553, 559, 590, 597, 604, 607, 614, 623, 624, 628, 628, 636, 637, 641, 657, 663, 668, 678, 687, 696]}, "(0, 0, ζ)": {"ζ = 0": [0, 0, 0, 75, 75, 110, 172, 182, 226, 226, 250, 250, 261, 261, 265, 284, 284, 307, 309, 309, 311, 315, 315, 324, 352, 352, 384, 384, 384, 408, 534, 534, 541, 541, 551, 571, 587, 587, 593, 601, 601, 605, 611, 611, 613, 613, 659, 659, 673, 673, 675, 676, 694, 698], "ζ = 1/4*": [27, 27, 41, 68, 68, 102, 173, 181, 232, 232, 251, 251, 259, 259, 270, 279, 279, 299, 308, 308, 310, 310, 314, 323, 360, 360, 381, 381, 389, 405, 534, 534, 539, 539, 554, 567, 590, 590, 596, 603, 603, 604, 607, 607, 612, 612, 661, 661, 672, 672, 675, 676, 695, 697], "ζ = 1/2": [51, 51, 51, 51, 77, 77, 177, 177, 245, 245, 245, 245, 266, 266, 266, 266, 284, 284, 308, 308, 308, 308, 319, 319, 372, 372, 372, 372, 398, 398, 536, 536, 536, 536, 560, 560, 597, 597, 597, 597, 600, 600, 609, 609, 609, 609, 667, 667, 667, 667, 676, 676, 696, 696]}}, "density_of_states": {"bin_width_cm-1": 40, "percent_of_modes": [0, 2, 6, 4, 3, 6, 11, 9, 5, 5, 3, 0, 0, 9, 7, 13, 11, 4]}, "mean_frequency_cm-1": 412, "mean_frequency_by_element_cm-1": {"Mg": 261, "Pt": 208, "Te": 256, "O": 498}, "debye_temperature_of_the_mean_frequency_K": 791, "widest_gap_cm-1": 109, "branch_groups": [{"branches": 30, "range_cm-1": [0, 424], "kinetic_energy_percent": {"O": 45, "Mg": 20, "Pt": 18, "Te": 18}}, {"branches": 24, "range_cm-1": [533, 706], "kinetic_energy_percent": {"O": 94}}], "zero_point_energy_meV_per_atom": 76.7, "vibrational_free_energy_meV_per_atom": {"50 K": 77, "100 K": 76, "200 K": 69, "298 K": 56, "600 K": -18, "1000 K": -171}, "vibrational_entropy_J_per_K_mol_atoms": {"50 K": 0.8, "100 K": 3.3, "200 K": 9.8, "298 K": 15.9, "600 K": 30.3, "1000 K": 42.3}, "isochoric_heat_capacity_J_per_K_mol_atoms": {"50 K": 1.9, "100 K": 5.9, "200 K": 13.2, "298 K": 17.7, "600 K": 22.7, "1000 K": 24.1}, "isochoric_specific_heat_at_298_K_J_per_g_K": 0.36, "mean_on_site_force_constant_N_per_m": {"Mg": 103, "Pt": 766, "Te": 704, "O": 259}, "rms_displacement_along_one_axis_at_298_K_Å": {"Mg": 0.079, "Pt": 0.053, "Te": 0.054, "O": 0.072}, "rms_displacement_along_one_axis_at_0_K_Å": {"Mg": 0.053, "Pt": 0.025, "Te": 0.028, "O": 0.051}, "rms_displacement_by_axis_at_298_K_Å": {"Mg": {"c": 0.079, "perpendicular to c": 0.078}, "Pt": {"c": 0.061, "perpendicular to c": 0.048}, "Te": {"c": 0.062, "perpendicular to c": 0.05}, "O": {"c": 0.077, "perpendicular to c": 0.07}}}, "structure": {"cell": {"a": 5.127, "c": 8.96}, "sites": [["Mg", "2b", 0, 0, 0], ["Pt", "2c", "1/3", "2/3", 0.25], ["Te", "2d", "2/3", "1/3", 0.25], ["O", "12i", 0.0099, 0.354, 0.6326]], "relaxed_in": "r²SCAN", "starting_structure": "a calculated one from the Alexandria database"}, "ground_state": {"method": "r²SCAN", "program": "dft", "energy_above_hull_meV_per_atom": 0, "magnetic_order": "none"}, "notes_on_the_results": {"notes": ["The zone's boundary is listed only where a wave doubles the cell. The softest mode there has 46% of its kinetic energy on Pt, 29% on Te and 21% on O, and moves the atoms mostly perpendicular to c."]}, "run_times": {"this_property": ["r²SCAN single point (18 atoms, 96 k-points): 9 s on 4 vCPUs (AMD EPYC).", "r²SCAN single point, 47 runs: from 8 s (18 atoms, 96 k-points) to 29 s (36 atoms, 48 k-points) on 16 vCPUs (AMD EPYC), summing to 14 min.", "r²SCAN DFPT permittivity and Born charges with their ground state (18 atoms, 75 k-points, further k-points of its own for the field's response): 16 s on 16 vCPUs (AMD EPYC).", "phonopy, phonon spectrum and thermal properties from given force constants (18 atoms): 8 s on 4 vCPUs (AMD EPYC).", "phonopy, phonon density of states from given force constants (18 atoms): 4 s on 4 vCPUs (AMD EPYC).", "phonopy, phonon dispersion from given force constants (18 atoms): 2 s on 4 vCPUs (AMD EPYC).", "Together these used 3.8 vCPU-hours."]}}